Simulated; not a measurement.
{"formula": "Lu3Rh9Sn3Si2", "space_group": "P-62m", "property": "optical response and colour of a metal", "method": {"name": "r²SCAN", "program": "dft", "known_error": "In our tests on 21 metals, its reflectance near 633 nm missed the measured one by 4 percentage points in the median, but by 19 to 28 in copper, TiN and AuAl₂, and in an earlier test by 38 in VN."}, "notes": ["The spectrum is that of independent particles, without local fields or spin–orbit coupling. The free electrons' damping isn't calculated, but taken as 0.1 eV. The transitions between bands are smeared by 0.1 eV, and their lifetimes, which would smooth peaks and dips, are left out.", "A reflectance is a flat surface's at normal incidence, and the colour is that of its mirror reflection in daylight. They and ε are means over polarisations. The film is free-standing and has that mean ε, and the sunlight is AM1.5G. The sphere is far smaller than the wavelength, and a value for a range is a mean over photon energy.", "The lowest plasmon is taken as the first energy at which ε₁ rises through zero with an ε₂ under 2, or under 5 if that zero is sharp. The strongest peak of energy loss can lie far higher. Over 8 eV ε₁ often grazes zero, so the plasmon can be many eV wide, and another zero could have counted. Its energy hasn't been tested against measurement."], "structure": {"cell": {"a": 9.672, "c": 3.466}, "sites": [["Lu", "3f", 0.4006, 0, 0], ["Rh", "3g", 0.1668, 0, 0.5], ["Rh", "6k", 0.1838, 0.7011, 0.5], ["Sn", "3f", 0.7606, 0, 0], ["Si", "2c", "1/3", "2/3", 0]], "relaxed_in": "r²SCAN", "starting_structure": "a calculated one from the Open Quantum Materials Database"}, "values": {"unscreened_plasma_energy_of_free_electrons_eV": 2.54, "least_unscreened_plasma_energy_over_polarisations_eV": 1.53, "polarisation_of_plasmon_and_onset": "along c", "lowest_plasmon_eV": 18.4, "interband_onset_eV": null, "reflectance_percent": {"450 nm": 49, "550 nm": 53, "633 nm": 55, "650 nm": 55}, "permittivity_at_633_nm": {"ε1": 0.46, "ε2": 20}, "interband_ε2": {"0.5 eV": 59, "0.75 eV": 44, "1 eV": 44, "1.25 eV": 33, "1.5 eV": 24, "2 eV": 19, "3 eV": 11, "5 eV": 9.9}, "colour_CIELAB": {"L*": 78, "a*": -1, "b*": 5, "C*": 5}, "sunlight_absorbed_by_an_opaque_piece_percent": 44, "daylight_through_a_10_nm_film_percent": 25, "width_of_hyperbolic_range_eV": 0.0, "absorption_of_a_small_sphere_in_water_um2_per_um3": {"400 to 700 nm": 17, "700 to 1350 nm": 4.6}, "mean_interband_ε2_from_800_to_2500_nm": 39}, "ground_state": {"method": "r²SCAN", "program": "dft", "energy_above_hull_meV_per_atom": 0, "magnetic_order": "none"}, "notes_on_the_results": {"notes": ["The free electrons' plasma energy is 2.54 eV (1.5 across c and 3.8 along c). The plasmon is given for light polarised along c, where the crystal conducts best. That polarisation's ε₁ first rises through zero at 0.66 eV, but with an ε₂ of 63 that is too damped to count as a plasmon. The lowest zero that is sharp, or has little loss, is the plasmon at 18.40 eV.", "For light polarised along c, the ε₂ of the transitions between bands is already over 1 at 0.3 eV, the lowest energy that is looked at, so no onset is given. A clear window, in which it stays under 1 just above the plasmon, is looked for only where the plasmon lies under 5 eV.", "At 633 nm, by axis, ε is 5.4 + 20i across c and −9.4 + 19i along c. Depending on the polarisation, it reflects 50% across c and 64% along c, a contrast of 14 points.", "The absorption of a small sphere of it in water has no strong, clear peak between 0.5 and 5 eV, but rises to 41 μm² per μm³ by 5 eV. The sphere's plasmon needs ε₁ near −3.5 and a small ε₂.", "From 0.96 eV to 2.76 eV, ε₁ is negative for one polarisation and positive for another, and that is the widest of several such stretches. But to count as hyperbolic it has to be larger in size than ε₂ in both, and no such range is 0.05 eV wide. Within that stretch it comes nearest at 1.64 eV, where ε is 6.7 + 21i across c and −8.6 + 27i along c."]}, "run_times": {"this_property": ["r²SCAN single point with independent-particle optics (17 atoms, 325 k-points, 285 bands, k·p interpolation between the k-points): 6.7 min on 4 vCPUs (AMD EPYC)."]}}